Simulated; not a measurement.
{"formula": "Sc5Ge2Bi", "space_group": "I4/mcm", "property": "Bader charges", "method": {"name": "r²SCAN, with Bader's analysis of the density", "program": "our DFT code", "known_error": "In our tests on over 100 crystals, our DFT code's and VASP's mean charges of an element differed by 0.01 e in the median, and by about 0.3 e at most, in perchlorates, where our DFT code's match a calculation with all the electrons."}, "notes": ["Sites are numbered by element in the order of the structure's list, and are given only where an element's atoms differ by 0.05 e or more.", "A Bader charge is not an oxidation state: in a salt it's usually smaller, and in an alloy it also counts how the atoms share the space.", "Our own script averages the atoms' charges, and gives any maximum of the density on a bond between two like atoms of a non-metal or metalloid to those atoms.", "Electrons between the atoms, as in an electride, count as an atom's unless the density has a maximum there.", "The values leave out spin–orbit coupling.", "The remaining notes are on the crystal's structure and ground state.", "r²SCAN can give a metal moments that are too large, or that the real one lacks, and can choose the wrong order."], "structure": {"cell": {"a": 7.368, "c": 12.804}, "sites": [["Sc", "4c", 0, 0, 0], ["Sc", "16l", 0.1543, 0.6543, 0.1407], ["Ge", "8h", 0.3513, 0.8513, 0], ["Bi", "4a", 0, 0, 0.25]], "relaxed_in": "r²SCAN", "starting_structure": "a calculated one from the Alexandria database"}, "values": {"mean_charges_e": {"Sc": 1.32, "Ge": -2.11, "Bi": -2.08}, "charges_of_unlike_sites_e": {"Sc1": 1.4, "Sc2": 1.29}, "mean_basin_volumes_Å3": {"Sc": 13.9, "Ge": 30.0, "Bi": 41.5}, "electrons_outside_the_atoms_per_formula_unit": 0.28}, "ground_state": {"method": "r²SCAN", "program": "our DFT code", "energy_above_hull_meV_per_atom": 46, "magnetic_order": "ferromagnetic"}, "notes_on_the_results": {"notes": ["The density has maxima away from the nuclei, whose 0.28 electrons per formula unit belong to no atom."]}, "run_times": {"this_property": ["Our DFT code, r²SCAN single point with Bader charges (16 atoms, 256 k-points, spin-polarised): 40 s on 16 vCPUs (AMD EPYC)."]}}